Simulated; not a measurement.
{"formula": "GeAsSe", "space_group": "Pnna", "property": "Seebeck coefficient against doping and temperature", "of": {"carriers": "electrons"}, "method": {"name": "Boltzmann equation at a constant relaxation time, on HSE06's bands with spin–orbit coupling, as our own script fitted them to its levels and r²SCAN's", "program": "The DFT code and BoltzTraP2 26.3.1", "known_error": "In our only tests with gaps over 1 eV in r²SCAN, on three oxides and TiCoSb, whose gaps reach 2.2 eV, it fell short of all 14 measured coefficients, typically by a third. Our checks add no k-points between the lines that a note describes, so a value can occasionally be off by several times what they show, above all where many bands cross near an edge, as in a supercell."}, "notes": ["Each mass is that of one parabolic band with as many electrons and the same conductivity or Seebeck coefficient.", "The values without an axis are for grains of all orientations side by side.", "While one sign of carrier conducts, the coefficient depends on how the relaxation time changes with energy, and not on its length. The second set of values has scattering in proportion to the density of states, which in doped crystals missed measurements by more, nearly always falling short, and sometimes had the wrong sign.", "The highest power factor is sought among the dopings of 10¹⁷ to 10²¹ per cm³ that give the coefficient the carriers' own sign, and leave the Fermi level within 0.5 eV of the gap.", "Doping only moves the Fermi level in the static crystal's bands, which is crude at 10²¹ per cm³. Phonon drag and polarons are left out, and whether the crystal can be so doped or so heated isn't calculated.", "The remaining notes are on the crystal's structure and ground state.", "The gap in r²SCAN+rVV10 is typically 20 to 30% too narrow, by our tests."], "structure": {"cell": {"a": 5.085, "b": 10.188, "c": 11.907}, "sites": [["Ge", "4c", 0.25, 0, 0.2343], ["Ge", "4d", 0.7052, 0.25, 0.25], ["As", "8e", 0.0785, 0.5855, 0.8688], ["Se", "8e", 0.0716, 0.6566, 0.39]], "relaxed_in": "r²SCAN+rVV10", "starting_structure": "a measured one from the Crystallography Open Database"}, "values": {"net_doping_per_cm3": [1e+18, 1e+19, 1e+20, 1e+21], "seebeck_coefficient_microvolt_per_K": {"300 K": [-531, -336, -169, -52], "600 K": [-647, -449, -258, -91], "900 K": [-697, -499, -303, -117]}, "seebeck_coefficient_with_scattering_by_density_of_states_microvolt_per_K": {"300 K": [-452, -257, -89, -14], "600 K": [-559, -362, -175, -44], "900 K": [-625, -427, -234, -76]}, "seebeck_coefficient_by_axis_microvolt_per_K": {"a": {"300 K": [-536, -341, -174, -59], "600 K": [-657, -459, -269, -101], "900 K": [-709, -510, -314, -128]}, "b": {"300 K": [-525, -331, -168, -56], "600 K": [-647, -450, -260, -92], "900 K": [-699, -501, -305, -118]}, "c": {"300 K": [-532, -337, -166, -38], "600 K": [-636, -438, -246, -75], "900 K": [-682, -484, -288, -100]}}, "conductivity_over_relaxation_time_1e18_per_ohm_m_s": {"300 K": [0.056, 0.56, 5.2, 38], "600 K": [0.045, 0.45, 4.3, 32], "900 K": [0.036, 0.36, 3.5, 28]}, "conductivity_over_relaxation_time_by_axis_1e18_per_ohm_m_s": {"a": {"300 K": [0.057, 0.57, 5.4, 44], "600 K": [0.049, 0.49, 4.7, 38], "900 K": [0.041, 0.41, 4.0, 33]}, "b": {"300 K": [0.053, 0.53, 4.8, 36], "600 K": [0.042, 0.42, 4.0, 31], "900 K": [0.034, 0.33, 3.3, 26]}, "c": {"300 K": [0.059, 0.58, 5.5, 34], "600 K": [0.045, 0.45, 4.3, 28], "900 K": [0.034, 0.34, 3.2, 23]}}, "fermi_level_above_the_conduction_band_bottom_eV": {"300 K": [-0.09, -0.03, 0.05, 0.19], "600 K": [-0.25, -0.13, -0.01, 0.17], "900 K": [-0.45, -0.27, -0.08, 0.14]}, "conductivity_mass_in_electron_masses": {"300 K": [0.5, 0.5, 0.54, 0.75], "600 K": [0.62, 0.63, 0.65, 0.87], "900 K": [0.78, 0.78, 0.81, 1.0]}, "seebeck_mass_in_electron_masses": {"300 K": [1.3, 1.4, 1.6, 1.8], "600 K": [1.6, 1.6, 1.7, 1.6], "900 K": [1.6, 1.6, 1.6, 1.5]}, "highest_power_factor_over_relaxation_time_1e10_W_per_m_K2_s": {"300 K": 18, "600 K": 37, "900 K": 46}, "doping_at_that_power_factor_per_cm3": {"300 K": 3e+20, "600 K": 4e+20, "900 K": 4e+20}, "seebeck_coefficient_at_that_power_factor_microvolt_per_K": {"300 K": -112, "600 K": -163, "900 K": -181}, "gap_of_these_bands_eV": 2.25}, "ground_state": {"method": "r²SCAN+rVV10", "program": "dft", "energy_above_hull_meV_per_atom": 0, "magnetic_order": "none"}, "notes_on_the_results": {"notes": ["The bands are r²SCAN's, corrected by a fit to HSE06's own levels at 36 k-points. Near the edges the fit misses a point that is left out of it by about 5 meV, on average.", "The bands have a gap of 2.25 eV, against a gap of 1.81 eV in r²SCAN with spin–orbit coupling.", "Within 0.3 eV of their bottom, the conduction bands have minima at a point near k = (0.28, 0.39, 0.5) (4 valleys), at Γ (one valley, 0.06 eV higher) and at a point near k = (0.11, 0, 0) (2 valleys, 0.12 eV higher). Here k is in the reciprocal axes of the conventional cell. Valleys with a barrier of under 15 meV between them count as one. Where two bands cross, the interpolation can make the crossing look like a valley.", "The sums count the calculated bands' states within 1.2 eV of the band edges, with BoltzTraP2's limit on the Fermi function's argument (fd._FD_XMAX) set to 60. For the second set, our script finds the mean squared velocity at each energy in bins of 0.005 meV, on up to eight randomly shifted k-meshes.", "BoltzTraP2 interpolated the bands from 508 k-points that symmetry leaves distinct, and misses further points near the edges by about 1 meV. The crystal's lattice planes lie up to 11.9 Å apart, so each k-point near a band edge was put on a line of 12 across the zone, at right angles to those planes. As a check, the sums were repeated with lines of half as many, and with a Fourier series that is smoother from one line to the next, each time with other random shifts. That changes the given tables of Seebeck coefficients and conductivities by 1% or less, with a coefficient's size taken as at least 86 μV/K and at most 500."]}, "run_times": {"this_property": ["r²SCAN single point (24 atoms, 16 k-points): 13 s on 4 vCPUs (AMD EPYC).", "r²SCAN single point (24 atoms, 72 k-points): 9 s on 16 vCPUs (AMD EPYC).", "r²SCAN single point with band energies, 3 runs (24 atoms, 16 k-points): from 11 s (bands at 36 k-points) to 13 s (bands at 52 k-points) on 16 vCPUs (AMD EPYC), summing to 36 s.", "r²SCAN+SOC single point with band energies, 16 runs (24 atoms, 16 k-points): from 33 s (bands at 6 k-points) to 4.0 min (bands at 42 k-points) on 16 vCPUs, summing to 28 min.", "Gaussian-process model of a hybrid's correction to the bands, 3 runs: 1 to 4 s each on 4 vCPUs, summing to 7 s.", "HSE06+SOC single point with band energies, 5 runs (24 atoms, 8 k-points, bands at 6 k-points, light settings): 14 to 16 min each on 8 vCPUs (AMD EPYC), summing to 75 min.", "BoltzTraP2, band interpolation and Boltzmann transport, 3 runs (24 atoms, 24 bands): from 26 s (508 irreducible k-points) to 34 s (436 irreducible k-points) on 4 vCPUs (AMD EPYC), summing to 93 s.", "BoltzTraP2, band interpolation and search for valleys (24 atoms, 24 bands, 219 irreducible k-points): 9 s on 4 vCPUs (AMD EPYC).", "Together these used 18 vCPU-hours."]}}